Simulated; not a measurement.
{"formula": "Ca2PuTiN4", "space_group": "P2/m", "property": "electric field gradients and quadrupole couplings", "method": {"name": "r²SCAN", "program": "dft", "known_error": "In our tests on 74 crystals, none a known magnet or with a U, 83 quadrupole couplings lay typically 10% from the measured ones, but small ones can be far off, and in four salts with nearly degenerate d orbitals Fe's Mössbauer splittings were mostly 1.6 to 3 times too large."}, "notes": ["The gradients are for atoms at rest. Vzz is the tensor's principal value of largest size. A coupling is the size of eQVzz/h, for the isotope's tabulated quadrupole moment Q (Stone, IAEA, INDC(NDS)-0833, 2021). A site's number counts its element's sites in the structure's order.", "Spin–orbit coupling is left out, which can move the gradients at and beside Pu. In our tests it moved some heavy elements' by next to nothing, and Bi's in Bi₂Se₃ by over half.", "The gradients are those of the magnetic state, whose order, uneven filling of the orbitals or slight distortion can give a site a gradient or an asymmetry that the structure's symmetry forbids. Where it makes a site's atoms differ, the largest is given. An NQR line leaves out the hyperfine field of that order, which would split it.", "The remaining notes are on the crystal's structure and ground state.", "A partly filled 5f shell has several states in r²SCAN, and a calculation can end in one that is up to 0.1 eV per atom above the lowest, with another gap and another ranking of the magnetic orders. In our tests, r²SCAN's volumes for metals with moments on plutonium ran from 6% too small to 10% too large.", "The ground state's moments on plutonium are the spins alone, without the orbital moments that spin–orbit coupling brings. The real moments on plutonium, and their order, may be quite different, and in many such metals they vanish.", "DFT can miss strong correlation in the 5f bands of plutonium, so the real states at the Fermi level may be quite different.", "r²SCAN can give a metal moments that are too large, or that the real one lacks, and can choose the wrong order."], "caution": "Some of these results are doubtful; see the notes after them.", "structure": {"cell": {"a": 5.721, "b": 3.329, "c": 5.859, "beta": 108.42}, "sites": [["Ca", "1a", 0, 0, 0], ["Ca", "1e", 0.5, 0.5, 0], ["Pu", "1f", 0, 0.5, 0.5], ["Ti", "1g", 0.5, 0, 0.5], ["N", "2m", 0.2594, 0, 0.7125], ["N", "2n", 0.2731, 0.5, 0.2888]], "relaxed_in": "r²SCAN", "starting_structure": "a calculated one from the Alexandria database"}, "values": {"sites": {"Ca1": {"Vzz_1e21_V_per_m2": -1.82, "asymmetry": 0.38, "isotope": "43Ca", "quadrupole_coupling_size_MHz": 1.79, "highest_NQR_line_MHz": 0.378}, "Ca2": {"Vzz_1e21_V_per_m2": -2.94, "asymmetry": 0.24, "isotope": "43Ca", "quadrupole_coupling_size_MHz": 2.9, "highest_NQR_line_MHz": 0.618}, "Pu": {"Vzz_1e21_V_per_m2": null}, "Ti": {"Vzz_1e21_V_per_m2": -4.06, "asymmetry": 0.35, "isotope": "49Ti", "quadrupole_coupling_size_MHz": 24.3, "highest_NQR_line_MHz": 5.14}, "N1": {"Vzz_1e21_V_per_m2": 1.09, "asymmetry": 0.88, "Vzz_axis": "towards a neighbouring Ti", "isotope": "14N", "quadrupole_coupling_size_MHz": 0.54, "highest_NQR_line_MHz": 0.525}, "N2": {"Vzz_1e21_V_per_m2": -1.77, "asymmetry": 0.26, "Vzz_axis": "along its bonds to Ca and Pu", "isotope": "14N", "quadrupole_coupling_size_MHz": 0.874, "highest_NQR_line_MHz": 0.712}}}, "ground_state": {"method": "r²SCAN", "program": "dft", "energy_above_hull_meV_per_atom": 73, "magnetic_order": "ferromagnetic", "kind_of_order_is_decided_in_this_method": false}, "notes_on_the_results": {"notes": ["In 10²¹ V/m², Vzz comes out as −45.8 (asymmetry 0.96) at Pu. That isn't given as a value, since the f shell may be partly filled, and this calculation can't be relied on for which of its orbitals are filled.", "By Löwdin's projections, N1's p orbital along the axis of Vzz holds 1.37 electrons, and the two across it 1.38 each on average; N2's p orbital along the axis of Vzz holds 1.41 electrons, and the two across it 1.39 each on average. These counts move charge from anions to cations, so they compare only between sites with like neighbours, and to about 0.03 electron. In our tests an imbalance of under 0.2 electron followed the gradient poorly.", "At Ca1, Ca2 and Ti, a coarser mesh of k-points may change the gradient by up to a quarter, or by 0.04 × 10²¹ V/m² where it is small.", "Where the asymmetry is near 1, Vzz's sign and axis say little.", "The remaining notes are on the crystal's structure and ground state.", "The magnetic order is undecided, since the lowest states are too close to rank with confidence.", "The ground state's bands, in r²SCAN, touch or overlap only slightly, and that functional can close a real gap.", "Spin–orbit coupling takes the ground state's density of states at the Fermi level from 0.07 to 0.19 per eV per atom."]}, "run_times": {"this_property": ["r²SCAN single point with electric field gradients (8 atoms, 3,640 k-points, spin-polarised): 8.9 min on 32 vCPUs (Intel Xeon).", "r²SCAN single point with electric field gradients (8 atoms, 1,760 k-points, spin-polarised): 6.9 min on 16 vCPUs (Intel Xeon).", "r²SCAN single point (8 atoms, 960 k-points, spin-polarised): 4.1 min on 16 vCPUs (Intel Xeon).", "Together these used 7.7 vCPU-hours."]}}